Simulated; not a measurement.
{"formula": "Cs2BaPb2S4", "space_group": "C2/m", "property": "band gap", "method": {"name": "HSE06, without phonons or spin–orbit coupling, but for the values that name the coupling", "program": "dft", "known_error": "In our tests on 150 semiconductors to which it gave 1 to 4 eV, HSE06 missed the measured gap by 0.3 eV on average, and was up to about 1 eV too narrow in ionic ones."}, "notes": ["HSE06's band edges were sought on its k-mesh, at points where the ground state's bands lie at or near their edges, and where its own levels pointed to a narrower gap. So a place that symmetry doesn't fix is usually taken from those bands, and is only rough.", "The change that spin–orbit coupling makes to the gap is from HSE06 made self-consistent with it.", "In our tests on 16 gaps under 4 eV, HSE06 with the coupling was 0.2 eV narrower than measured on average, and it can be 1 eV narrower in an ionic crystal.", "Coordinates of k are in the reciprocal axes of the conventional cell."], "structure": {"cell": {"a": 18.844, "b": 4.243, "c": 8.77, "beta": 118.4}, "sites": [["Cs", "4i", 0.1176, 0, 0.544], ["Ba", "2a", 0, 0, 0], ["Pb", "4i", 0.3134, 0, 0.9628], ["S", "4i", 0.1866, 0, 0.2354], ["S", "4i", 0.4608, 0, 0.2156]], "relaxed_in": "r²SCAN+rVV10", "starting_structure": "a calculated one from the Alexandria database"}, "values": {"band_gap_eV": 1.94, "gap_type": "indirect", "valence_top_at": "near k = (0.06, 0.09, 0.01)", "conduction_bottom_at": "Γ", "least_direct_gap_eV": 1.98, "least_direct_gap_at": "Γ", "band_gap_with_spin_orbit_eV": 1.8, "least_direct_gap_with_spin_orbit_eV": 1.85}, "ground_state": {"method": "r²SCAN+rVV10", "program": "dft", "energy_above_hull_meV_per_atom": 8, "band_gap_eV": 1.59, "band_gap_with_spin_orbit_eV": 1.46, "magnetic_order": "none"}, "notes_on_the_results": {"notes": ["At their nearest, the two edges' k-points lie 0.14 Å⁻¹ apart."]}, "run_times": {"this_property": ["HSE06 single point with band energies, 2 runs (9 atoms): 5 s (15 k-points, bands at 2 k-points) and 20 s (36 k-points, bands at 3 k-points) on 16 vCPUs.", "HSE06+SOC single point with band energies (9 atoms, 15 k-points, bands at 2 k-points): 70 s on 16 vCPUs (Intel Xeon).", "Together these used 25 vCPU-minutes."]}}